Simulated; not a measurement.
{"formula": "Ca2AlWO6", "space_group": "P2_1/c", "property": "Bader charges", "method": {"name": "r²SCAN+U (U = 3 eV on W), with Bader's analysis of the density", "program": "our DFT code", "known_error": "In our tests on over 100 crystals, our DFT code's and VASP's mean charges of an element differed by 0.01 e in the median, and by about 0.3 e at most, in perchlorates, where our DFT code's match a calculation with all the electrons."}, "notes": ["Sites are numbered by element in the order of the structure's list, and are given only where an element's atoms differ by 0.05 e or more.", "A Bader charge is not an oxidation state: in a salt it's usually smaller, and in an alloy it also counts how the atoms share the space.", "Our own script averages the atoms' charges, and gives any maximum of the density on a bond between two like atoms of a non-metal or metalloid to those atoms.", "The values leave out spin–orbit coupling.", "The remaining notes are on the crystal's structure and ground state.", "The gap in r²SCAN+U may be too narrow, but a U on Mo or W can also open a gap in a crystal that is really a metal.", "The magnetic orders were compared without spin–orbit coupling, which is strong on W, and can change which is lowest.", "r²SCAN+U can choose the wrong magnetic order, or give one to a crystal that really has none.", "A U can give moments to a compound with one d electron that really has none, as it does the metal SrVO₃, and VO₂, whose ions really pair."], "caution": "The crystal's structure or ground state is in some doubt; see the notes after the results.", "values": {"mean_charges_e": {"Ca": 1.6, "Al": 2.6, "W": 2.84, "O": -1.44}, "charges_of_unlike_sites_e": {"O1": -1.41, "O2": -1.46, "O3": -1.46}, "mean_basin_volumes_Å3": {"Ca": 11.2, "Al": 3.2, "W": 9.4, "O": 12.5}}, "structure": {"cell": {"a": 5.32, "b": 5.406, "c": 9.332, "beta": 125.11}, "sites": [["Ca", "4e", 0.2464, 0.0393, 0.7516], ["Al", "2a", 0, 0, 0], ["W", "2d", 0.5, 0, 0.5], ["O", "4e", 0.1784, 0.2089, 0.4655], ["O", "4e", 0.2433, 0.7024, 0.4607], ["O", "4e", 0.3151, 0.0175, 0.243]], "relaxed_in": "r²SCAN+U (U = 3 eV on W)", "starting_structure": "a calculated one from the Alexandria database"}, "ground_state": {"method": "r²SCAN+U", "program": "our DFT code", "energy_above_hull_meV_per_atom": 26, "magnetic_order": "ferromagnetic"}, "notes_on_the_results": {"notes": ["The remaining notes are on the crystal's structure and ground state.", "The lowest calculated mixture of competing phases rests on the fitted energy of W, with which that metal's compounds are usually off by 0.1 eV for each of its atoms, and seldom by over 0.3. Alloys and other metal-rich compounds of W are left out in r²SCAN+U, and one of them might lower the mixture."]}, "run_times": {"this_property": ["Our DFT code, r²SCAN+U single point with Bader charges (20 atoms, 192 k-points, spin-polarised): 37 s on 16 vCPUs (AMD EPYC)."]}}